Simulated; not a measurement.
{"formula": "K3Y3PaS8", "space_group": "R-3m", "property": "band gap", "method": {"name": "HSE06, without phonons or spin–orbit coupling", "program": "dft", "known_error": "We have no test on such magnets, and in our tests on four magnetic dioxides of actinides HSE06 missed the measured gap by 0.3 eV on average."}, "notes": ["Spin–orbit coupling, which is left out, splits a partly filled f shell, and may change this gap markedly.", "The remaining notes are on the crystal's structure and ground state.", "Few compounds of Pa have been made, so a missing competing phase is likelier than usual.", "A partly filled 5f shell has several states in r²SCAN, and a calculation can end in one that is up to 0.1 eV per atom above the lowest, with another gap and another ranking of the magnetic orders.", "r²SCAN puts the filled 5f levels of protactinium too high and the empty ones too low, so the real gap may be much wider than r²SCAN's.", "r²SCAN+rVV10 can choose the wrong magnetic order, or give one to a crystal that really has none."], "caution": "The crystal's structure or ground state is in some doubt; see the notes after the results.", "structure": {"cell": {"a": 8.042, "c": 22.028}, "sites": [["K", "9d", 0.5, 0, 0.5], ["Y", "9e", 0.5, 0, 0], ["Pa", "3a", 0, 0, 0], ["S", "6c", 0, 0, 0.2659], ["S", "18h", 0.1659, 0.8341, 0.0669]], "relaxed_in": "r²SCAN+rVV10", "starting_structure": "a calculated one from the Alexandria database"}, "values": {"band_gap_eV": 1.8, "gap_type": "direct", "valence_top_at": "Γ", "conduction_bottom_at": "Γ", "least_direct_gap_eV": 1.8, "band_gap_with_spin_orbit_eV": null}, "ground_state": {"method": "r²SCAN+rVV10", "program": "dft", "energy_above_hull_meV_per_atom": 21, "band_gap_eV": 0.5, "band_gap_with_spin_orbit_eV": 0.37, "magnetic_order": "ferromagnetic", "kind_of_order_is_decided_in_this_method": false}, "notes_on_the_results": {"notes": ["Both edges belong to the majority spin.", "HSE06 with spin–orbit coupling isn't set up here for magnets. The change that the coupling makes in r²SCAN+rVV10 would leave a gap of 1.66 eV, but what it does to this partly filled shell there needn't hold in HSE06.", "The remaining notes are on the crystal's structure and ground state.", "The ground state's moments on protactinium are the spins alone, without the orbital moments that spin–orbit coupling brings. The real moments on protactinium, and their order, may be quite different, or they may vanish.", "The magnetic order is undecided, since the lowest states are too close to rank with confidence. The spins lie 8.0 Å or more apart and hardly couple, so they would be paramagnetic at all but the lowest temperatures.", "The gap depends on the order: in r²SCAN+rVV10 and on the same k-points, another state, with opposed spins and no net moment, has a gap that is 0.06 eV wider."]}, "run_times": {"this_property": ["HSE06 single point with band energies, 2 runs (15 atoms, 25 k-points, bands at 4 k-points, spin-polarised): 2.0 to 2.7 min each on 16 vCPUs.", "PBEsol+U single point, 6 runs (15 atoms, 2×2×2 k-mesh, spin-polarised): 13 s to 3.0 min each on 4 vCPUs (Intel Xeon), summing to 10 min.", "PBEsol+U search for the lowest filling of the orbitals (15 atoms, 2×2×2 k-mesh, spin-polarised, light settings): 15 s on 4 vCPUs (Intel Xeon).", "Together these used 2.0 vCPU-hours."]}}